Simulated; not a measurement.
{"formula": "Ca3Cu3(AsO4)4", "space_group": "P2_1/c", "property": "orbital make-up of the electronic states", "method": {"name": "r²SCAN+U (U = 3 eV on Cu), with Löwdin's projections of the states", "program": "our DFT code", "known_error": "In our tests on eleven compounds of Cr to Ni, VASP's U, which acts on other orbitals than our DFT code's, gave the d states 1 to 9 points more of the valence edge, in one made the lowest empty state another band's, and moved the d states' centre up by up to 0.4 eV and the anion's p down by up to 0.6 in the five where those were compared, while another choice of orbitals often changes a share by 10 to 60% of itself."}, "notes": ["Our DFT code projects the states on free atoms' orbitals, made orthogonal by Löwdin's method, and our own script averages over energy, so counts and shares are approximate.", "A shell's centre is the mean energy of the middle 80% of its filled states, over all its element's atoms, and its marks are the means around their 10% and 90% points. Its count includes its share of the bonds, so a formally empty shell has one too.", "What a shell has below the lowest energy that is counted, as in the 2s bands of N, O and F, is left out, so its count can be short.", "Energies are from the valence-band top, and states are counted down to −12 eV, or −17 for As 4s. A shell may have gaps between its marks, so its centre is a mean and needn't be a level. Weight in a distant band can pull a mark far out, and the centre too.", "The U lowers the filled states of the shell that it acts on and raises the empty ones, so these figures depend on its size.", "The shares of the highest filled and the lowest empty state are means over any states that are degenerate with them. Those within 0.3 eV can differ, since a flatter band nearby can outweigh that state.", "The rest of the states lies in shells that aren't named, such as most elements' outer s, or in no orbital, as between the atoms. Most metals' empty p shells aren't projected on, so their neighbours' counts and shares take in part of that weight.", "The empty d shell of Ca is projected on for the shares, and not for the counts.", "The d shell of Ca is wide enough to take in part of the neighbours' states, so its weight in the filled states can be too high.", "The remaining notes are on the crystal's structure and ground state.", "In our tests on ten oxides and oxychlorides of divalent Cu, the gap in r²SCAN with a U missed measured ones by 0.4 eV on average, and was from 1.0 too narrow to 0.4 too wide.", "r²SCAN+U can choose the wrong magnetic order, or give one to a crystal that really has none."], "caution": "The crystal's structure or ground state is in some doubt; see the notes after the results.", "values": {"filled_shells": {"Cu 3d": {"electrons_per_atom": 9.2, "centre_eV": -3.14, "lower_mark_eV": -5.3, "upper_mark_eV": -1.1}, "As 4s": {"electrons_per_atom": 0.5, "centre_eV": -8.38, "lower_mark_eV": -8.8, "upper_mark_eV": -6.6}, "As 4p": {"electrons_per_atom": 1.2, "centre_eV": -4.6, "lower_mark_eV": -6.0, "upper_mark_eV": -2.2}, "O 2p": {"electrons_per_atom": 5.1, "centre_eV": -2.44, "lower_mark_eV": -5.9, "upper_mark_eV": -0.5}}, "shares_within_0.3_eV_of_the_valence_band_top_percent": {"O 2p": 81, "Cu 3d": 15, "Ca 3d": 1, "the rest": 2}, "shares_within_0.3_eV_of_the_conduction_band_bottom_percent": {"Cu 3d": 67, "O 2p": 25, "As 4p": 1, "As 4s": 1, "the rest": 6}, "shares_of_the_highest_filled_state_percent": {"O 2p": 87, "Cu 3d": 10, "Ca 3d": 1, "the rest": 2}, "shares_of_the_lowest_empty_state_percent": {"Cu 3d": 66, "O 2p": 25, "As 4p": 2, "As 4s": 1, "Ca 3d": 1, "the rest": 6}, "other_spins_edge_below_the_valence_band_top_eV": 0.01, "other_spins_edge_above_the_conduction_band_bottom_eV": 0.03, "top_and_bottom_have_opposite_spins": false}, "structure": {"cell": {"a": 9.116, "b": 5.051, "c": 16.802, "beta": 117.09}, "sites": [["Ca", "2a", 0, 0, 0], ["Ca", "4e", 0.3061, 0.0356, 0.2683], ["Cu", "2d", 0.5, 0, 0.5], ["Cu", "4e", 0.2048, 0.5234, 0.3807], ["As", "4e", 0.0375, 0.5129, 0.1591], ["As", "4e", 0.4355, 0.5096, 0.5942], ["O", "4e", 0.0332, 0.6544, 0.6436], ["O", "4e", 0.1038, 0.1515, 0.5962], ["O", "4e", 0.1482, 0.5875, 0.8513], ["O", "4e", 0.188, 0.0473, 0.7655], ["O", "4e", 0.2524, 0.5653, 0.5046], ["O", "4e", 0.4206, 0.1976, 0.9209], ["O", "4e", 0.4374, 0.6168, 0.6878], ["O", "4e", 0.5004, 0.1915, 0.6013]], "relaxed_in": "r²SCAN+U (U = 3 eV on Cu)", "starting_structure": "a measured one from the Crystallography Open Database"}, "ground_state": {"method": "r²SCAN+U", "program": "our DFT code", "energy_above_hull_meV_per_atom": 0, "magnetic_order": "ferrimagnetic", "kind_of_order_is_decided_in_this_method": false}, "notes_on_the_results": {"notes": ["The remaining notes are on the crystal's structure and ground state.", "The magnetic order is undecided, since the lowest states are too close to rank with confidence.", "The electrons with a U may settle in several states, and this is the lowest that a search found in this cell."]}, "run_times": {"this_property": ["Our DFT code, r²SCAN+U single point with density of states, 2 runs (52 atoms, 45 k-points, 264-point k-mesh for the density of states, spin-polarised): 7.2 min each on 16 vCPUs (AMD EPYC).", "Of these, the runs added for the analysis of the shells (methods run: r²SCAN+U) used 1.9 vCPU-hours.", "Of these, the runs added for the analysis of the band edges (methods run: r²SCAN+U) used 1.9 vCPU-hours.", "A calculation may also rest on runs that weren't added for it."]}}